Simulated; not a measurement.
{"formula": "Ti8MnGa2", "space_group": "Immm", "property": "magnetic moments under pressure", "method": {"name": "r²SCAN, from cells of slightly less and more volume with the shape and atoms relaxed, at 0 K", "program": "dft", "known_error": "In our tests of r²SCAN on three strongly magnetic metals, the net moment's fall with pressure was within 12% of the measured one in two of them, but three times too small in YFe₂, and in 29 crystals whose d ln m/d ln V was 1 or more, another meta-GGA found no magnetic order in half, and typically differed by a factor of two in the rest."}, "notes": ["The remaining notes are on the crystal's structure and ground state.", "r²SCAN can give a metal moments that are too large, or that the real one lacks, and can choose the wrong order."], "caution": "The crystal's structure or ground state is in some doubt; see the notes after the results.", "structure": {"cell": {"a": 4.562, "b": 6.015, "c": 13.001}, "sites": [["Ti", "4g", 0, 0.2621, 0], ["Ti", "4i", 0, 0, 0.1775], ["Ti", "8l", 0, 0.2339, 0.3685], ["Mn", "2b", 0, 0.5, 0.5], ["Ga", "4j", 0.5, 0, 0.3128]], "relaxed_in": "r²SCAN", "starting_structure": "a calculated one from the Alexandria database"}, "values": {"log_moment_slope_with_log_volume": 3.95, "hydrostatic_bulk_modulus_GPa": 106}, "ground_state": {"method": "r²SCAN", "program": "dft", "energy_above_hull_meV_per_atom": 38, "magnetic_order": "antiferromagnetic"}, "notes_on_the_results": {"notes": ["With 2% less and more volume (steps of 0.02 in ln V), and the shape and atoms relaxed, in the same magnetic order, the pressure changes by +2.22 and −2.02 GPa, which is a bulk modulus of 106 GPa. Each 1% of volume changes a by 0.25%, b by 0.43% and c by 0.32%.", "The integral of the spin density's size, which is 0.75 μB per atom, changes by −7.83% when squeezed and by +7.95% when stretched, so d ln m/d ln V is 3.95.", "The remaining notes are on the crystal's structure and ground state.", "In its magnetic order, a distortion shifts atoms by up to 0.03 Å, which is averaged out in the structure that is given."]}, "run_times": {"this_property": ["r²SCAN relaxation in a fixed cell, 7 runs (22 atoms, 288 k-points, spin-polarised): from 61 s (1 step) to 3.6 min (5 steps) on 16 vCPUs (Intel Xeon), summing to 15 min."]}}